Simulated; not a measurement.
{"material": "amorphous Sc₀.₅Si₀.₅O₁.₀₇N₀.₄₆ on AlGaAs₂", "family": "amorphous insulators on silicon, germanium and other cubic channels", "design": {"channel": "AlGaAs2", "host": "Sc", "guest": "Si", "share": 0.5, "nitrogen": 0.3}, "what": "one cell of amorphous Sc₀.₅Si₀.₅O₁.₀₇N₀.₄₆", "formula": "Sc23N21O49Si23", "method": "Quenched from the melt with the learned potential PET-MAD, which also gave the vibrations, and relaxed with its cell in r²SCAN (our DFT code). The gap with vibrations is from one snapshot, so its difference from the gap at rest is noisy. A gap is at Γ. It passes over one filled level for every 20 anions, and up to as many empty ones that are spread over fewer than ten atoms. The optical permittivity is from r²SCAN in VASP.", "check_against_measurements": {"summary": "This method failed its check, against internal photoemission from one group on 12 channels and photoemission from seven groups on silicon. Between channels, a change in the insulator's conduction edge over the channel's valence edge was 0.68 eV off (root mean square), where 0.5 was allowed and predicting no change gives 0.70. A change of insulator was 0.69 eV off for electrons, against 0.64, and 0.87 for holes, against 0.92. Without silica, both were about twice as far off as predicting no change. Against internal photoemission, the conduction edges of insulators other than silica lay 0.5 eV too low on silicon, on average, and 0.5 eV too high on germanium. Barriers for holes were 0.7 eV too high on average, and Al₂O₃'s and HfO₂'s on silicon 0.9 to 2.3 eV too high. Nine of the alloy channels weren't compared, SiGe among them. The channel's gap, which the barrier for electrons subtracts, is unchecked, as are the density, the permittivity and the bonds.", "properties": {}}, "caveats": ["By our own rule, a cell is partly crystallised if its cations' strongest Bragg peak is over half a perfect crystal's. Glassy ones have 0.15 to 0.4 of it, and some lie between.", "The hybrid's gaps of these glasses can miss those of real films by about 2 eV either way. Silica's is 9.9 eV against a measured 8.9 (Afanas'ev and Stesmans, 2000)."], "quench_ps": 13.8, "partly_crystallised": false, "density_g_cm3": 3.2, "optical_permittivity_zz": 3.876, "gap_ev": {"r2scan": 3.658, "hse06": 4.798, "dielectric_dependent_pbe0": 5.639, "dielectric_dependent_pbe0_with_vibrations": 5.429}, "cations": {"Sc": {"anions_around": 6.043, "median_bond_angstrom": 2.187}, "Si": {"anions_around": 4.0, "median_bond_angstrom": 1.67}}, "largest_force_left_ev_angstrom": 0.02, "structure_from_learned_potential": {"lattice_angstrom": [[11.285, 0.0, 0.0], [0.0, 11.285, 0.0], [0.0, 0.0, 11.285]], "sites_fractional": [["N", 0.0608, 0.3798, 0.4869], ["Sc", 0.3989, 0.9631, 0.6773], ["N", 0.6312, 0.9462, 0.1359], ["N", 0.907, 0.2988, 0.2742], ["Sc", 0.0352, 0.5147, 0.5976], ["O", 0.7186, 0.7078, 0.2656], ["Si", 0.8597, 0.2059, 0.3879], ["Si", 0.8486, 0.715, 0.2012], ["Si", 0.8575, 0.5025, 0.0257], ["O", 0.4634, 0.3511, 0.5162], ["O", 0.8641, 0.4908, 0.6745], ["Sc", 0.6385, 0.019, 0.3394], ["O", 0.7755, 0.397, 0.0727], ["Si", 0.5577, 0.0801, 0.0984], ["O", 0.4689, 0.6183, 0.2342], ["Si", 0.7565, 0.1486, 0.9277], ["Sc", 0.31, 0.7919, 0.8901], ["Si", 0.7261, 0.4143, 0.4222], ["N", 0.779, 0.2913, 0.5001], ["Si", 0.2572, 0.3635, 0.2479], ["N", 0.4069, 0.7948, 0.0582], ["N", 0.6433, 0.1839, 0.0222], ["O", 0.6798, 0.8112, 0.9288], ["O", 0.3618, 0.6232, 0.8809], ["O", 0.4428, 0.7995, 0.7443], ["Si", 0.3338, 0.6031, 0.2849], ["O", 0.6058, 0.6396, 0.0551], ["N", 0.419, 0.0474, 0.0588], ["Si", 0.5271, 0.6909, 0.7071], ["N", 0.2964, 0.7194, 0.3713], ["O", 0.641, 0.5068, 0.5062], ["Si", 0.9634, 0.7454, 0.4461], ["N", 0.4615, 0.5768, 0.6403], ["O", 0.0451, 0.6239, 0.4512], ["O", 0.9906, 0.9907, 0.0937], ["O", 0.7087, 0.9016, 0.4691], ["O", 0.1411, 0.1578, 0.0914], ["Sc", 0.1342, 0.5399, 0.0597], ["Si", 0.362, 0.9223, 0.1196], ["N", 0.7751, 0.1149, 0.3095], ["O", 0.5916, 0.3697, 0.697], ["Sc", 0.0888, 0.3612, 0.8443], ["Sc", 0.2652, 0.3732, 0.4987], ["N", 0.9987, 0.2444, 0.6953], ["Sc", 0.276, 0.0894, 0.9558], ["Sc", 0.5722, 0.1851, 0.6126], ["Si", 0.9416, 0.0397, 0.9675], ["O", 0.2338, 0.4172, 0.9576], ["O", 0.831, 0.8096, 0.096], ["O", 0.325, 0.9065, 0.505], ["N", 0.3116, 0.4686, 0.3423], ["Sc", 0.2961, 0.5416, 0.7345], ["O", 0.1277, 0.6954, 0.9468], ["O", 0.5832, 0.9937, 0.6515], ["Si", 0.0943, 0.6672, 0.81], ["Sc", 0.8183, 0.3157, 0.6799], ["O", 0.3094, 0.9654, 0.8291], ["O", 0.2181, 0.9442, 0.084], ["O", 0.2923, 0.2533, 0.3388], ["O", 0.6341, 0.757, 0.6242], ["Sc", 0.8111, 0.6428, 0.7293], ["Sc", 0.0055, 0.283, 0.1238], ["O", 0.6206, 0.6352, 0.8058], ["Sc", 0.2003, 0.7213, 0.5242], ["Sc", 0.4269, 0.6067, 0.0458], ["N", 0.7217, 0.2139, 0.7985], ["N", 0.1203, 0.4056, 0.1966], ["N", 0.1021, 0.5215, 0.7755], ["O", 0.3492, 0.3285, 0.1365], ["Si", 0.5321, 0.4547, 0.5932], ["O", 0.9018, 0.1875, 0.9799], ["Si", 0.3816, 0.8402, 0.3831], ["O", 0.3755, 0.928, 0.2661], ["Si", 0.3254, 0.2395, 0.7644], ["Sc", 0.4759, 0.2621, 0.3489], ["N", 0.1916, 0.1946, 0.8175], ["Si", 0.7328, 0.8975, 0.0335], ["O", 0.3043, 0.365, 0.6963], ["O", 0.9375, 0.7604, 0.3036], ["O", 0.4065, 0.1502, 0.6815], ["Sc", 0.5574, 0.7678, 0.1887], ["O", 0.5534, 0.1542, 0.2255], ["Sc", 0.1347, 0.0154, 0.4651], ["Sc", 0.5814, 0.3128, 0.8867], ["O", 0.844, 0.7101, 0.5233], ["Sc", 0.7234, 0.2626, 0.1918], ["N", 0.8069, 0.5924, 0.9178], ["Sc", 0.6837, 0.7083, 0.441], ["O", 0.48, 0.4373, 0.9844], ["O", 0.8069, 0.9051, 0.6856], ["N", 0.0198, 0.0162, 0.8459], ["O", 0.9867, 0.4332, 0.9907], ["Si", 0.6872, 0.9016, 0.6109], ["O", 0.2678, 0.6015, 0.1502], ["O", 0.8236, 0.5089, 0.3798], ["Si", 0.3612, 0.355, 0.9956], ["O", 0.2204, 0.5476, 0.5708], ["O", 0.9709, 0.7244, 0.7566], ["O", 0.1995, 0.7335, 0.729], ["N", 0.4001, 0.2461, 0.8976], ["Si", 0.117, 0.0272, 0.1526], ["O", 0.1227, 0.0174, 0.2918], ["N", 0.0511, 0.8476, 0.5109], ["Sc", 0.9899, 0.4545, 0.333], ["O", 0.9738, 0.1483, 0.4675], ["O", 0.5247, 0.809, 0.3776], ["Sc", 0.9813, 0.896, 0.6885], ["O", 0.1879, 0.1955, 0.5364], ["O", 0.1046, 0.0249, 0.6459], ["O", 0.6362, 0.3628, 0.3185], ["Si", 0.6791, 0.6674, 0.9377], ["O", 0.5409, 0.1315, 0.4527], ["Si", 0.053, 0.2451, 0.5485], ["Si", 0.0785, 0.1187, 0.7539], ["O", 0.9066, 0.5905, 0.1424], ["N", 0.7967, 0.0039, 0.9521]]}, "structure_after_r2scan": {"lattice_angstrom": [[11.379, 0.291, 0.049], [0.291, 11.255, -0.074], [0.049, -0.074, 11.183]], "sites_fractional": [["N", 0.0573, 0.3843, 0.4893], ["Sc", 0.3962, 0.9644, 0.6773], ["N", 0.6354, 0.9457, 0.137], ["N", 0.907, 0.3026, 0.2739], ["Sc", 0.0279, 0.526, 0.5969], ["O", 0.719, 0.7103, 0.2621], ["Si", 0.8668, 0.2082, 0.3869], ["Si", 0.8485, 0.7159, 0.1998], ["Si", 0.8585, 0.5014, 0.025], ["O", 0.4578, 0.3566, 0.5166], ["O", 0.861, 0.4967, 0.6753], ["Sc", 0.6548, 0.0219, 0.3363], ["O", 0.7814, 0.3966, 0.0724], ["Si", 0.5595, 0.0807, 0.0996], ["O", 0.4641, 0.6163, 0.2307], ["Si", 0.757, 0.1427, 0.9258], ["Sc", 0.3062, 0.7982, 0.8905], ["Si", 0.7252, 0.414, 0.4215], ["N", 0.7867, 0.295, 0.4989], ["Si", 0.2566, 0.3615, 0.2467], ["N", 0.414, 0.796, 0.0502], ["N", 0.6407, 0.1809, 0.0187], ["O", 0.6787, 0.8093, 0.9271], ["O", 0.3536, 0.6262, 0.8815], ["O", 0.4399, 0.8004, 0.7435], ["Si", 0.3304, 0.6017, 0.2822], ["O", 0.6055, 0.6367, 0.058], ["N", 0.4208, 0.052, 0.0661], ["Si", 0.5265, 0.6889, 0.7075], ["N", 0.2927, 0.7211, 0.371], ["O", 0.6367, 0.503, 0.51], ["Si", 0.9619, 0.7498, 0.4448], ["N", 0.4567, 0.5786, 0.6436], ["O", 0.0463, 0.6255, 0.442], ["O", 0.9972, 0.9825, 0.0944], ["O", 0.7046, 0.8947, 0.4648], ["O", 0.1352, 0.1546, 0.0921], ["Sc", 0.1295, 0.5441, 0.0622], ["Si", 0.3707, 0.9236, 0.1179], ["N", 0.7868, 0.1175, 0.3067], ["O", 0.5881, 0.3649, 0.6968], ["Sc", 0.0914, 0.3686, 0.838], ["Sc", 0.2619, 0.3744, 0.4975], ["N", 0.9995, 0.2477, 0.697], ["Sc", 0.2786, 0.0971, 0.9608], ["Sc", 0.5747, 0.1782, 0.62], ["Si", 0.9426, 0.0346, 0.971], ["O", 0.232, 0.4225, 0.9537], ["O", 0.8362, 0.8049, 0.09], ["O", 0.3261, 0.9091, 0.5043], ["N", 0.3099, 0.4674, 0.3385], ["Sc", 0.2912, 0.5451, 0.7358], ["O", 0.1159, 0.6977, 0.9537], ["O", 0.5789, 0.9881, 0.652], ["Si", 0.0877, 0.6743, 0.8147], ["Sc", 0.8176, 0.3214, 0.6807], ["O", 0.3107, 0.9712, 0.8329], ["O", 0.2274, 0.9446, 0.0818], ["O", 0.2976, 0.2528, 0.3389], ["O", 0.6393, 0.7495, 0.6281], ["Sc", 0.8085, 0.6539, 0.7315], ["Sc", 0.0035, 0.2863, 0.1202], ["O", 0.6154, 0.6318, 0.8102], ["Sc", 0.1963, 0.7199, 0.5237], ["Sc", 0.4267, 0.6096, 0.044], ["N", 0.7249, 0.2103, 0.7956], ["N", 0.1178, 0.4055, 0.1982], ["N", 0.0985, 0.5294, 0.7737], ["O", 0.3433, 0.3213, 0.1305], ["Si", 0.5279, 0.4539, 0.5947], ["O", 0.8935, 0.1815, 0.9898], ["Si", 0.3856, 0.8308, 0.3882], ["O", 0.3968, 0.9109, 0.2639], ["Si", 0.3227, 0.2392, 0.762], ["Sc", 0.4806, 0.2664, 0.3515], ["N", 0.1925, 0.1948, 0.8179], ["Si", 0.7353, 0.8943, 0.0304], ["O", 0.2947, 0.366, 0.6973], ["O", 0.9313, 0.7662, 0.3029], ["O", 0.4053, 0.1502, 0.6754], ["Sc", 0.5533, 0.7648, 0.1956], ["O", 0.5611, 0.1568, 0.2271], ["Sc", 0.1383, 0.0143, 0.4667], ["Sc", 0.579, 0.3109, 0.8856], ["O", 0.8493, 0.7082, 0.5258], ["Sc", 0.7276, 0.2607, 0.1879], ["N", 0.807, 0.5921, 0.9184], ["Sc", 0.6919, 0.6881, 0.4399], ["O", 0.4752, 0.4354, 0.9853], ["O", 0.8039, 0.904, 0.6814], ["N", 0.021, 0.0202, 0.8459], ["O", 0.9887, 0.4309, 0.9869], ["Si", 0.6853, 0.8945, 0.6078], ["O", 0.2652, 0.6022, 0.1471], ["O", 0.8108, 0.5176, 0.3814], ["Si", 0.3584, 0.357, 0.992], ["O", 0.2162, 0.5491, 0.5694], ["O", 0.9647, 0.7326, 0.7595], ["O", 0.1913, 0.739, 0.7339], ["N", 0.4009, 0.2466, 0.8925], ["Si", 0.1195, 0.0231, 0.152], ["O", 0.1314, 0.0123, 0.2915], ["N", 0.0464, 0.8504, 0.5107], ["Sc", 0.9864, 0.4581, 0.3328], ["O", 0.9818, 0.1506, 0.4661], ["O", 0.5237, 0.7824, 0.3927], ["Sc", 0.9793, 0.9021, 0.6892], ["O", 0.1896, 0.1956, 0.5362], ["O", 0.1094, 0.0236, 0.6471], ["O", 0.6382, 0.363, 0.3181], ["Si", 0.6763, 0.6657, 0.94], ["O", 0.5579, 0.1373, 0.4545], ["Si", 0.0547, 0.2485, 0.5494], ["Si", 0.081, 0.12, 0.7557], ["O", 0.9084, 0.5861, 0.1454], ["N", 0.8018, 0.9966, 0.9498]]}, "run_times": ["r²SCAN and HSE06 on the channel's crystal in our DFT code (8 atoms): 41 s on 16 vCPUs (AMD EPYC).", "melt, quench and vibrations of the glass with PET-MAD, 6 runs (116 atoms): 2,148 to 4,333 s each on 4 vCPUs (AMD EPYC).", "r²SCAN relaxation of the glass in our DFT code, 6 runs (116 atoms): 137 to 401 s each on 16 vCPUs (AMD EPYC, Intel Xeon).", "levels of the glass in our DFT code, once with HSE06 and twice with dielectric-dependent PBE0, 6 runs (116 atoms): 233 to 393 s each on 16 vCPUs (AMD EPYC, Intel Xeon).", "melt and quench of the insulator on the channel with PET-MAD, 10 runs (245 atoms): 622 to 1,292 s each on 16 vCPUs (AMD EPYC, Intel Xeon).", "r²SCAN relaxation of the stack in our DFT code, 10 runs (245 atoms): 180 to 632 s each on 16 vCPUs (AMD EPYC, Intel Xeon)."]}